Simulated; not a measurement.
{"formula": "C14H13NO4", "space_group": "Pc", "property": "band gap under pressure", "method": {"name": "r²SCAN+rVV10, from cells of slightly less and more volume with the shape and atoms relaxed, at 0 K", "program": "dft", "known_error": "In our tests of r²SCAN on nine mostly stiff crystals without moments, the gap's dE/d ln V was on average 1.0 eV from the measured one and its dE/dP 7 meV per GPa, though a soft crystal's error per GPa can be many times that."}, "notes": ["Its molecules, chains or layers are only weakly bound to one another, so the modulus, and any slope per GPa, is rough.", "The remaining notes are on the crystal's structure and ground state.", "In a crystal of molecules, the gap in r²SCAN+rVV10 was typically 35 to 45% narrower than by G₀W₀ in our tests."], "caution": "Some of these results are doubtful; see the notes after them.", "values": {"gap_slope_with_pressure_meV_per_GPa": -134, "gap_slope_with_log_volume_eV": 1.68, "least_direct_gap_slope_with_log_volume_eV": null, "hydrostatic_bulk_modulus_GPa": 12.5}, "structure": {"cell": {"a": 6.369, "b": 12.889, "c": 7.19, "beta": 100.13}, "sites": [["C", "2a", 0, 0.0214, 0], ["C", "2a", 0.0277, 0.1622, 0.5077], ["C", "2a", 0.066, 0.3051, 0.0314], ["C", "2a", 0.2119, 0.0289, 0.0886], ["C", "2a", 0.2269, 0.3577, 0.9769], ["C", "2a", 0.2395, 0.1542, 0.5984], ["C", "2a", 0.2452, 0.4707, 0.9793], ["C", "2a", 0.2699, 0.1395, 0.1144], ["C", "2a", 0.3359, 0.0577, 0.6398], ["C", "2a", 0.48, 0.3933, 0.4184], ["C", "2a", 0.6317, 0.3611, 0.5942], ["C", "2a", 0.8779, 0.3505, 0.0997], ["C", "2a", 0.9033, 0.0739, 0.4568], ["C", "2a", 0.9147, 0.1276, 0.964], ["H", "2a", 0.3309, 0.2241, 0.6369], ["H", "2a", 0.3576, 0.3156, 0.9343], ["H", "2a", 0.3315, 0.3495, 0.3993], ["H", "2a", 0.5003, 0.0524, 0.7105], ["H", "2a", 0.5506, 0.3848, 0.292], ["H", "2a", 0.5616, 0.376, 0.7194], ["H", "2a", 0.6643, 0.2781, 0.589], ["H", "2a", 0.7385, 0.0808, 0.3865], ["H", "2a", 0.7828, 0.4029, 0.6078], ["H", "2a", 0.7643, 0.2907, 0.1216], ["H", "2a", 0.7982, 0.408, 0.0009], ["H", "2a", 0.9326, 0.3916, 0.2329], ["H", "2a", 0.9596, 0.2387, 0.4775], ["O", "2a", 0.1182, 0.4671, 0.5224], ["O", "2a", 0.4308, 0.4975, 0.9265], ["O", "2a", 0.4375, 0.177, 0.1891], ["O", "2a", 0.7398, 0.1548, 0.8851], ["N", "2a", 0.0832, 0.1956, 0.0365]], "relaxed_in": "r²SCAN+rVV10", "starting_structure": "a measured one from the Crystallography Open Database"}, "ground_state": {"method": "r²SCAN+rVV10", "program": "dft", "energy_above_hull_meV_per_atom": 203, "band_gap_eV": 2.8, "magnetic_order": "none"}, "notes_on_the_results": {"notes": ["With 2% less and more volume (steps of 0.02 in ln V), and the shape and atoms relaxed, the pressure changes by +0.27 and −0.23 GPa, which is a bulk modulus of 12.5 GPa. Each 1% of volume changes a by 0.25%, b by 0.02% and c by 0.75%, and the angles too.", "The r²SCAN+rVV10 gap changes by −35 meV when squeezed and by +33 meV when stretched, so dE/d ln V is 1.68 eV and dE/dP is −133.7 meV per GPa.", "The least direct gap changes by −34 meV when squeezed and by +10 meV when stretched. Those make no single slope. The squeezed side alone gives a dE/d ln V of 1.68 eV and the stretched side 0.51, and neither counts as a result."]}, "run_times": {"this_property": ["r²SCAN+rVV10 relaxation in a fixed cell, 9 runs (64 atoms, 72 k-points): from 65 s (1 step) to 3.7 min (10 steps) on 16 vCPUs (Intel Xeon), summing to 21 min.", "r²SCAN+rVV10 single point with band energies, 3 runs (64 atoms, 18 k-points, bands at 31 k-points): 15 to 32 s each on 16 vCPUs, summing to 72 s.", "Together these used 6.0 vCPU-hours."]}}